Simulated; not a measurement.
{"material": "Pm-3m ScPt(110) on Pm-3m ScPt₃(110)", "family": "joints between two conductors", "design": {"substrate": "ScPt3", "film": "ScPt", "fit": 1}, "method": "One abrupt interface between two stoichiometric slabs in vacuum, at 0 K, with the film strained to the substrate. Indices are on the axes of each space group's standard setting. Each crystal was relaxed beforehand in r²SCAN+rVV10 in VASP. The learned potential PET-MAD ranked its faces and endings, and with D3 chose the arrangement, and but for magnetic metals and some other magnets set the film's thinning and inner displacements and each slab's far face, which DFT holds as they are. r²SCAN+rVV10 in our DFT code (PAW, 480 eV, dipole correction) relaxed up to 6 Å on each side of the interface, and the same atoms of each slab alone, for up to three pairs of endings. The values are those of the pair with the highest work of separation less the cost of its two cuts, which is the potential's less what the bare slabs gain in DFT.", "check_against_measurements": {"summary": "The works were compared with published values for 30 pairs. The 6 pairs of solid elements, whose values rest on estimated surface energies, were 0.27 J/m² off (root mean square), but the 24 of a metal on a carbide, nitride or boride, mostly measured as liquid drops and then raised by 28% (the median by which the solid metals' calculated surface energies exceed their liquids' measured surface tensions), were 1.3 J/m² too high on average, and their differences hardly beat predicting none (1.15 against 1.26 J/m²). The work functions of 41 faces, nearly all of elements, were 0.31 eV off, and 0.11 eV too low on average. Works between other compounds, and the distance, are unchecked. About a fifth of the library was added after this comparison: most of its magnets, ordered alloys and semimetals, every crystal of over 24 atoms, and those with Pr, Nd or a noble gas.", "properties": {"work of separation": {"bar": "missed, with an error in a change of 1.18 J/m², against a bar of 0.45 and 1.44 for predicting no change", "least_change_taken_as_resolved": "1.45 J/m²"}, "contact potential": {"bar": "missed, with an error in a change of 0.41 eV, against a bar of 0.30 and 0.82 for predicting no change", "least_change_taken_as_resolved": "0.45 eV"}}}, "warnings": ["Nothing tests how far the two crystals would react in time, or whether this interface could be grown. Other faces, endings or oxygen contents can give very different values."], "substrate": {"formula": "ScPt3", "space_group": "Pm-3m", "lattice_lengths_A": [3.973, 3.973, 3.973], "face": "(110)", "cells_in_the_ending": 1, "outer_planes_before_relaxing": "Pt₂, ScPt at 1.4 Å, Pt₂ at 2.8 Å", "on_the_relaxed_bare_face": "each element's outermost atom lies at a depth of 0.0 Å for Pt and 1.2 Å for Sc", "bare_work_function_eV": 4.84}, "film": {"formula": "ScPt", "space_group": "Pm-3m", "lattice_lengths_A": [3.282, 3.282, 3.282], "face": "(110)", "cells_in_the_ending": 1, "outer_planes_before_relaxing": "ScPt, ScPt at 2.3 Å", "on_the_relaxed_bare_face": "each element's outermost atom lies at a depth of 0.0 Å for Sc and 0.3 Å for Pt", "note": "The lattice lengths are the unstrained crystal's, and the bare levels the strained film's.", "bare_work_function_eV": 3.73}, "fit": "3 cells of ScPt(110) on 2 of ScPt₃(110), with [1-11] along [1-10], in 44.7 Å² and 70 atoms; the film is strained by −1.1% and −1.1% in the plane and +1.3% along its normal", "values": {"work_of_separation_J_per_m2": 4.05, "shortest_distance_across_A": 2.52, "contact_potential_eV": -1.11}, "standard_errors": {}, "definitions": {"work_of_separation_J_per_m2": "The energy to part the interface into two relaxed slabs, with the film still strained.", "shortest_distance_across_A": "The shortest distance between an atom of the substrate and one of the film.", "contact_potential_eV": "The film's work function less the substrate's, on the bare faces that join."}, "search": ["the learned potential PET-MAD, with D3's dispersion, relaxed 32 placings of 2 pairs of endings, and has a work of separation of 4.29 J/m² for this one", "ScPt₃ ends, before relaxing and in one cell of its face, in Pt₂, ScPt at 1.4 Å, Pt₂ at 2.8 Å", "ScPt ends, before relaxing and in one cell of its face, in ScPt, ScPt at 2.3 Å"], "other_endings": ["in the same DFT with ScPt₃ ending in ScPt, Pt₂ at 1.4 Å, ScPt at 2.8 Å, which ranks 1.36 J/m² behind: contact potential +0.06 eV and work of separation 2.69 J/m², with a bare work function of 3.67 eV for ScPt₃ and Sc–Pt nearest across (its joined cell's furthest atom, of Sc, moved 0.51 Å)"], "bonding": "shortest distance across 2.52 Å (Sc–Pt, the film's atom first); contacts within 1.17 times their covalent radii and 0.7 Å of both atoms' shortest: Sc–Pt 24.6 per nm² at 2.52–3.20 Å, Pt–Pt 11.2 per nm² at 2.65–2.96 Å", "structure": {"cell_A": [[0.0, 5.619, 0.0], [-7.947, 0.0, 0.0], [0.0, 0.0, 38.4]], "symbols": "Sc Pt Pt Pt Sc Pt Pt Pt Sc Pt Pt Pt Sc Pt Pt Pt Sc Pt Pt Pt Sc Pt Pt Pt Sc Pt Pt Pt Sc Pt Pt Pt Sc Pt Pt Pt Sc Pt Pt Pt Sc Pt Sc Pt Sc Pt Sc Pt Sc Pt Sc Pt Sc Pt Sc Pt Sc Pt Sc Pt Sc Pt Sc Pt Sc Pt Sc Pt Sc Pt", "substrate_atoms": 40, "positions_from_the_learned_potential_A": [[-3.97, 2.81, 7.29], [-3.97, 5.62, 7.39], [-1.99, 4.19, 8.5], [-1.99, 1.43, 8.51], [-3.98, 0.0, 10.02], [-3.97, 2.81, 9.97], [-1.99, 1.41, 11.41], [-1.99, 4.21, 11.41], [-3.97, 2.81, 12.79], [-3.97, 0.0, 12.79], [-1.99, 4.21, 14.2], [-1.99, 1.4, 14.2], [-3.97, 0.0, 15.59], [-3.97, 2.82, 15.61], [-1.99, 1.42, 16.98], [-2.01, 4.21, 16.97], [-4.01, 2.76, 18.46], [-3.96, 0.03, 18.39], [-2.04, 4.23, 19.69], [-1.86, 1.44, 19.76], [-0.0, 2.81, 7.29], [-7.94, 5.62, 7.39], [-5.96, 4.19, 8.5], [-5.96, 1.43, 8.51], [-0.0, 0.0, 10.02], [-7.95, 2.81, 9.97], [-5.96, 1.41, 11.41], [-5.96, 4.21, 11.41], [0.0, 2.81, 12.79], [0.0, 0.0, 12.79], [-5.96, 4.21, 14.2], [-5.96, 1.4, 14.2], [-0.0, 5.61, 15.59], [-0.0, 2.8, 15.6], [-5.96, 1.41, 16.98], [-5.95, 4.2, 16.99], [-7.89, 2.81, 18.41], [-0.03, 5.6, 18.35], [-5.99, 4.24, 19.75], [-5.97, 1.3, 19.76], [-5.68, 2.58, 31.11], [-5.68, 5.39, 30.84], [-4.35, 4.45, 28.72], [-7.01, 3.52, 28.78], [-5.67, 2.59, 26.42], [-5.67, 5.4, 26.42], [-4.33, 4.37, 24.13], [-7.09, 3.68, 24.08], [-5.6, 2.72, 21.86], [-5.78, 5.53, 22.13], [-0.38, 4.45, 31.11], [-0.38, 1.64, 30.84], [-7.0, 0.71, 28.72], [-1.71, 5.39, 28.78], [-0.38, 4.46, 26.42], [-0.38, 1.65, 26.42], [-7.05, 0.82, 24.17], [-1.73, 5.37, 24.02], [-0.28, 4.66, 21.47], [-0.27, 1.9, 21.93], [-3.03, 0.71, 31.11], [-3.03, 3.51, 30.84], [-1.7, 2.58, 28.72], [-4.36, 1.65, 28.78], [-3.02, 0.71, 26.42], [-3.02, 3.52, 26.42], [-1.69, 2.55, 24.08], [-4.27, 1.52, 24.1], [-3.29, 0.31, 21.52], [-2.95, 3.11, 21.91]], "relaxed_positions_A": [[-3.97, 2.81, 7.29], [-3.97, 5.62, 7.39], [-1.99, 4.19, 8.5], [-1.99, 1.43, 8.51], [-3.98, 0.0, 10.02], [-3.97, 2.81, 9.97], [-1.99, 1.41, 11.41], [-1.99, 4.21, 11.41], [-3.97, 2.81, 12.79], [-3.97, 0.0, 12.79], [-1.99, 4.21, 14.2], [-1.99, 1.4, 14.2], [-3.97, 0.0, 15.58], [-3.97, 2.8, 15.6], [-1.98, 1.41, 17.01], [-2.0, 4.2, 16.98], [-4.01, 2.77, 18.46], [-3.94, 0.02, 18.39], [-2.04, 4.15, 19.71], [-1.83, 1.4, 19.83], [-0.0, 2.81, 7.29], [-7.94, 5.62, 7.39], [-5.96, 4.19, 8.5], [-5.96, 1.43, 8.51], [-0.0, 0.0, 10.02], [-7.95, 2.81, 9.97], [-5.96, 1.41, 11.41], [-5.96, 4.21, 11.41], [0.0, 2.81, 12.79], [0.0, 0.0, 12.79], [-5.96, 4.21, 14.2], [-5.96, 1.4, 14.2], [-0.0, 5.62, 15.6], [-0.0, 2.81, 15.59], [-5.96, 1.41, 16.99], [-5.95, 4.21, 16.99], [-7.9, 2.82, 18.4], [-0.03, 5.59, 18.38], [-5.98, 4.29, 19.74], [-5.97, 1.35, 19.76], [-5.82, 2.81, 31.15], [-5.82, 5.62, 30.88], [-4.49, 4.69, 28.76], [-7.14, 3.75, 28.81], [-5.81, 2.82, 26.45], [-5.81, 5.63, 26.45], [-4.42, 4.59, 24.11], [-7.17, 3.86, 24.16], [-5.75, 2.86, 21.87], [-5.99, 5.67, 22.17], [-0.52, 4.69, 31.15], [-0.52, 1.87, 30.88], [-7.14, 0.94, 28.76], [-1.84, 5.62, 28.81], [-0.51, 4.69, 26.45], [-0.51, 1.88, 26.45], [-7.2, 1.04, 24.21], [-1.84, 5.58, 24.16], [-0.45, 4.96, 21.48], [-0.38, 2.18, 21.95], [-3.17, 0.94, 31.15], [-3.17, 3.75, 30.88], [-1.84, 2.81, 28.76], [-4.49, 1.88, 28.81], [-3.16, 0.95, 26.45], [-3.16, 3.76, 26.45], [-1.83, 2.79, 24.09], [-4.43, 1.72, 24.14], [-3.64, 0.23, 21.19], [-3.13, 3.08, 21.88]], "largest_force_eV_per_A": 0.038}, "run_times": ["structure search with the learned potential PET-MAD and D3 (70 atoms): 168 s on 16 vCPUs (AMD EPYC).", "r²SCAN+rVV10 relaxation of a slab in our DFT code, 6 runs (30 to 70 atoms): 25 to 751 s each on 16 vCPUs (AMD EPYC, Intel Xeon).", "r²SCAN+rVV10 single point of a slab in our DFT code, 5 runs (30 to 70 atoms): 23 to 319 s each on 16 vCPUs (AMD EPYC, Intel Xeon)."]}